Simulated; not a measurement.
{"formula": "NaC3O3N3H3Cl", "space_group": "P6_3/mmc", "property": "relaxed structure and formation energy", "method": {"name": "r²SCAN", "program": "dft", "known_error": "On compounds other than oxides and halides in our tests, it missed measured formation enthalpies by 0.06 eV per atom and volumes by 1.6% on average. Its competing phases and elements may have used any of our builds. Put on one zero, their energies agreed within 0.13 meV per atom in nine of ten, but about one magnetic run in fifty ended in another state."}, "notes": ["A learned potential took the relaxation's first steps, and DFT finished it. No distortion of lower symmetry was looked for, except any that an order of spins or orbitals brings, so the crystal may be unstable against one.", "The hull is built from a list of measured and predicted phases of these elements, in the same method. Most of those were relaxed by a learned potential and then loosely by DFT, which in a few left the potential's cell as it was.", "The formation energy leaves out zero-point energy, which matters with so much hydrogen, and in our tests those of compounds rich in N–H bonds lay 0.06 to 0.19 eV per atom below their measured enthalpies.", "Our list of phases has no other structure of this formula, so none was compared.", "The gap in r²SCAN is typically 20 to 30% too narrow, by our tests."], "values": {"formation_energy_eV_per_atom": -0.887, "energy_above_hull_meV_per_atom": 0, "cohesive_energy_eV_per_atom": 4.82, "band_gap_eV": 4.75, "gap_is_direct": false, "least_direct_gap_eV": 4.79, "density_g_per_cm3": 1.92, "volume_Å3_per_atom": 11.57, "magnetic_order": "none", "dimensions_of_bonding": 3, "is_polar": false, "nearest_neighbours_Å": {"N–H": 1.04, "C–O": 1.23, "H–Cl": 2.06, "Na–O": 2.41}, "neighbours": {"Na": "6 O at 2.41 Å [NaO₆ octahedron, angles 81 to 99°]", "C": "1 O at 1.23 Å and 2 N at 1.37 Å", "O": "1 C at 1.23 Å and 2 Na at 2.41 Å", "N": "1 H at 1.04 Å and 2 C at 1.37 Å (C–N–C 125°)", "H": "1 N at 1.04 Å, facing 1 Cl at 2.06 Å (N–H···Cl 180°)", "Cl": "3 H at 2.06 Å"}, "shortest_distances_of_other_pairs_Å": {"Na–Na": 3.18}, "lowest_mixture_of_other_formulas": [{"formula": "C3H3O3N3", "space_group": "C2/c", "share_of_atoms": 0.857, "formation_energy_eV_per_atom": -0.682, "structure_is_from": "the Materials Project"}, {"formula": "NaCl", "space_group": "Fm-3m", "share_of_atoms": 0.143, "formation_energy_eV_per_atom": -2.098, "structure_is_from": "the Materials Project"}], "energy_above_that_mixture_meV_per_atom": -2}, "measured": ["Measured at 298 K: a = 7.681 Å and c = 6.366 Å (Shemchuk et al., CrystEngComm, 2017; COD 7227721). The relaxed volume is 0.4% smaller. In the measured cell, the relaxed fractional coordinates put every atom but H within 0.01 Å of its measured place, and every H within 0.14 Å. A measured place of H is often rough, above all where it was found with X-rays, which hardly see H and put it too near the atom that it is bonded to.", "Measured: volume 11.62 Å³/atom (298 K, diffraction)."], "structure": {"cell": {"a": 7.673, "c": 6.352}, "sites": [["Na", "2a", 0, 0, 0], ["C", "6h", 0.7718, 0.5436, 0.25], ["O", "6h", 0.8641, 0.7282, 0.25], ["N", "6h", 0.5663, 0.1326, 0.25], ["H", "6h", 0.4883, 0.9766, 0.25], ["Cl", "2c", "1/3", "2/3", 0.25]], "relaxed_in": "r²SCAN", "before_relaxation": {"source": "a measured one from the Crystallography Open Database", "space_group": "P6_3/mmc", "cell": {"a": 7.681, "c": 6.366}, "sites": [["Na", "2a", 0, 0, 0], ["C", "6h", 0.7722, 0.5444, 0.25], ["O", "6h", 0.8638, 0.7276, 0.25], ["N", "6h", 0.566, 0.132, 0.25], ["H", "6h", 0.4984, 0.9968, 0.25], ["Cl", "2c", "1/3", "2/3", 0.25]]}}, "notes_on_the_results": {"notes": ["Through its 6 O, Na shares faces with 2 Na, and corners with 6 C. Through its 1 O and 2 N, C shares corners with 2 Na and 2 C (C–N–C 125°). That count leaves out Cl.", "The formation energy is relative to bcc Na, graphite, O₂ molecules, N₂ molecules, H₂ molecules and Cl₂ molecules.", "The relaxed crystal is itself among the listed phases, and the Materials Project or the COD lists a sample in its space group.", "No moments survive from a start with parallel spins.", "The band gap is indirect, from Γ to K. The least direct gap lies at K."]}, "run_times": {"relaxation_and_ground_state": ["The learned potential PET-MAD, first guess at the structure, which DFT may not use (28 atoms): 12 s on 4 vCPUs (Intel Xeon).", "r²SCAN single point (28 atoms, 36 k-points, spin-polarised): 19 s on 4 vCPUs (AMD EPYC).", "r²SCAN relaxation (28 atoms, 36 k-points, 7 steps): 25 s on 4 vCPUs (AMD EPYC).", "r²SCAN relaxation (28 atoms, 150 k-points, 2 steps): 10 s on 16 vCPUs (AMD EPYC).", "r²SCAN single point with band energies (28 atoms, 36 k-points, bands at 41 k-points): 9 s on 16 vCPUs (AMD EPYC).", "r²SCAN single point with band energies (28 atoms, 36 k-points, bands at 6 k-points): 14 s on 4 vCPUs (AMD EPYC).", "Together these used 9.7 vCPU-minutes."]}}